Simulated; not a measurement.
{"formula": "Zr3Au4Al2", "space_group": "C2/m", "property": "magnetic ground state among collinear orders", "method": {"name": "r²SCAN", "program": "dft", "known_error": "On metals with no moment on V to Ni or in an f shell in our tests, it told rightly whether a magnet has a net moment or is an antiferromagnet in 4 of 7, gave moments to 7 of 18 that have no magnetic order, and made weak magnets' moments several times too large. Its competing phases and elements may have used any of our builds. Put on one zero, their energies agreed within 0.13 meV per atom in nine of ten, but about one magnetic run in fifty ended in another state."}, "notes": ["The moments are spins alone, and a site's is that within a sphere whose radius is about 0.4 of its atom's shortest bond.", "A label such as Zr1 counts that element's sites, in the structure's order.", "The values with spin–orbit coupling rest on a further run, with no atom moved and the spins started along c. All the others leave it out.", "The polarisation is averaged over about 0.1 eV."], "caution": "Some of these results are doubtful; see the notes after them.", "values": {"magnetic_order": "ferrimagnetic", "kind_of_order_is_decided_in_this_method": false, "net_moment_μB_per_formula_unit": 0.0, "site_moments_μB": {"Zr1": 0.23, "Zr2": -0.11}, "spin_polarisation_at_fermi_level_percent": 5, "with_spin_orbit": {"sizes_of_spin_moments_μB": {"Zr": {"from": 0.11, "to": 0.23}}}, "without_it_on_the_same_k_points": {"sizes_of_spin_moments_μB": {"Zr": {"from": 0.12, "to": 0.23}}}, "list_of_orders": [{"order": "parallel spins on Zr1", "energy_meV_per_magnetic_atom": 0}, {"order": "spins opposed in all of the Zr1–Zr1 pairs at 5.52 Å", "energy_meV_per_magnetic_atom": 0.4}, {"order": "no moments", "energy_meV_per_magnetic_atom": 5.3}]}, "structure": {"cell": {"a": 10.026, "b": 4.594, "c": 8.481, "beta": 122.7}, "sites": [["Zr", "2a", 0, 0, 0], ["Zr", "4i", 0.3377, 0, 0.3272], ["Au", "4i", 0.0687, 0, 0.3936], ["Au", "4i", 0.2912, 0, 0.9443], ["Al", "4i", 0.384, 0, 0.7144]], "relaxed_in": "r²SCAN", "starting_structure": "a calculated one from the Alexandria database"}, "ground_state": {"method": "r²SCAN", "program": "dft", "energy_above_hull_meV_per_atom": 27}, "notes_on_the_results": {"notes": ["By their coarse meshes of k-points, the list's energies can be several meV off.", "The magnetic order is undecided, since the lowest states are too close to rank with confidence. The values are for one of them. Spins are parallel out to 2.98 Å, and opposed in all of the Zr1–Zr2 pairs at 3.00 Å. DFT often gives a metal weak moments that the real one lacks, so this one's may not be real.", "This is the lowest state found from eight collinear starts. The list's distances and energies, per Zr, are from rougher runs with fewer k-points, on the structure relaxed from parallel spins. With the two compared states relaxed and with the full k-points, the best other state whose large spins aren't parallel lies 0.3 meV per Zr higher."]}}